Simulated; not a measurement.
{"step": "CH3CNCH* → CH2CNCH* + H*", "face": "IrAl(110)", "about": "Part of a network of reactions for the thermal atomic layer deposition of IrAl on itself. The slab was cut from the crystal at rev-vdW-DF2's lattice (a = 3.006 Å), and is 6.5 Å thick, with its lowest 50% of atoms held and Al and Ir outermost. In rev-vdW-DF2 it had the lowest surface energy, by only 1 to 3%, of 8 endings of 5 low-index faces that aren't polar, each in its smallest cell, at chemical potentials midway between those of the film's equilibria with its two neighbouring solids. In rev-vdW-DF2's tests of this slab with Cl, CO and an adatom, a finer k-mesh than the energies' moved an energy of adsorption by up to 0.04 eV (2.2%), a wider cell (where the site was the same) by 0.02 eV (1.0%), and more held layers by 0.08 eV (4.1%), where the percentages are of those energies' mean size.", "method": "Plane-wave PAW DFT in our DFT code. rev-vdW-DF2 made the structures and vibrations, from starts that learned potentials proposed, and r²SCAN+rVV10, optB88-vdW and RPBE are single points on those structures. optB88-vdW is close kin to rev-vdW-DF2, so their agreement shows little, and RPBE has no dispersion, so it binds large fragments too weakly. A star marks what is adsorbed. Each fragment is alone in its cell on a clean face, where a film that grows is crowded and rough. Energies are electronic, with no zero-point energy unless they say so. The slab is Al32Ir32, with its lowest 32 atoms held, in a cell of 1.02 nm² by 22.5 Å, with a dipole correction. Its k-mesh is 2×2 shifted for structures and 3×3 for energies, which are extrapolated from a Gaussian smearing of 0.2 eV. Each energy had a search for lower electronic states. rev-vdW-DF2's also tested for a magnet, and the other methods have spin only where it found one. Wavenumbers are with the slab held still, so by the reduced mass the stretch of a bond to one of its atoms is too low, by up to about half where that atom is much the lighter. Reactants and products are each at their lowest found, and apart, from runs that aren't among those timed here. Atoms count as bonded within 1.22 times the sum of their covalent radii plus 0.1 Å, and hollows of different stacking aren't told apart.", "search": "The learned potential PET-MAD began 18 scans and 40 guesses with the bonds half made, and refined the lowest, which it also tried at 24 other places. Another learned potential climbed from 32 copies of the lowest tops. DFT tried 3 of the lowest paths, and a lower one may exist. Moves between sites and conformers are taken to be faster than the step. One calculator jumped between all these structures, which is the likely cause of any warning on its trajectory's energy.", "known_errors": ["Against 15 barriers of small molecules on Ru, Rh, Ir and NiAl, derived from measurements (three are those of functionals that match molecular beams, one of them RPBE), the mean absolute error was 0.41 eV (46% of the mean size) in rev-vdW-DF2, 0.50 (55%) in r²SCAN+rVV10, 0.35 (39%) in optB88-vdW and 0.16 (18%) in RPBE. On average rev-vdW-DF2 put the 7 from the gas 0.56 eV (77%) too low, the 5 splittings on the surface 0.29 eV (31%) too low and the 3 recombinations 0.28 eV (22%) too high. In rev-vdW-DF2, 29 differences between them of over 0.2 eV (0.87 on average) were 58% off, and 86% had the right sign. So rev-vdW-DF2 missed our pass mark (0.2 eV and 25%, with differences under 50% off and 85% right in sign). RPBE met it. Trends between faces are barely tested. No measured case had a halogen, a precursor or a large ligand, or was on Mo or a silicide.", "A random 162 steps were searched again on PET-MAD alone, about three times as hard and from another seed. In rev-vdW-DF2 its top was over 0.1 eV lower (about 14% of a typical barrier) in 24, and that much higher in 11. Only 10 of the lower ones were converged saddles that lead to the products, and those were at most 0.5 eV lower.", "As a test of the program alone, VASP made r²SCAN+rVV10 single points on the same structures for 1099 steps of smaller fragments without spin. Its barriers differed from our DFT code's by a mean 0.004 eV (0.6% of their mean size), and by at most 0.03."], "outcome": "The top is a saddle that was converged on DFT's forces, with a negative curvature along its mode. DFT relaxations from its two sides gave the structures before and after it. Those could stop at 0.05 eV/Å, so either may be a shelf and no true minimum.", "top_above_the_reactants_eV": {"rev-vdW-DF2": 1.09, "r²SCAN+rVV10": 1.06, "optB88-vdW": 1.22, "RPBE": 1.3, "range": "0.24 eV, 21% of their mean size (0.16 eV without RPBE)"}, "reaction_energy_eV": {"rev-vdW-DF2": 0.21, "r²SCAN+rVV10": 0.17, "optB88-vdW": 0.32, "RPBE": 0.44, "range": "0.27 eV, 95% of their mean size (0.15 eV without RPBE)", "signs": "agree"}, "rates": {"about": "By transition-state theory, at kT/h over the highest in free energy of the top and the two sides, with no tunnelling, diffusion or count of equivalent paths. Where two fragments meet, a constant is per site, and is to be multiplied by both coverages. The adsorbate's atoms vibrate harmonically on a rigid slab, with imaginary modes and those under 50 cm⁻¹ raised to that, which understates the entropy of what is loosely bound.", "°C": [200, 300, 400], "forward": {"rev-vdW-DF2_zero_point_change_to_the_top_eV": -0.14, "rev-vdW-DF2_prefactor_over_the_top_at_300_°C_per_s": "1.1e+12", "log10_rate_constant_per_s": {"rev-vdW-DF2": [1.9, 3.7, 5.0], "r²SCAN+rVV10": [2.2, 4.0, 5.2], "optB88-vdW": [0.5, 2.5, 4.0], "RPBE": [-0.4, 1.8, 3.4], "range": [2.6, 2.2, 1.8], "range_without_RPBE": [1.7, 1.5, 1.2]}}, "backward": {"rev-vdW-DF2_zero_point_change_to_the_top_eV": -0.01, "rev-vdW-DF2_prefactor_over_the_top_at_300_°C_per_s": "4.9e+12", "log10_rate_constant_per_s": {"rev-vdW-DF2": [3.4, 5.0, 6.2], "r²SCAN+rVV10": [3.3, 5.0, 6.1], "optB88-vdW": [3.1, 4.8, 6.0], "RPBE": [3.6, 5.2, 6.3], "range": [0.5, 0.4, 0.3], "range_without_RPBE": [0.3, 0.2, 0.2]}}}, "in_rev-vdW-DF2": {"apart": {"CH3CNCH*": "C to 1 Ir (×2)", "CH2CNCH*": "C to 1 Ir (×2); C to 1 Al and 1 Ir", "H*": "H to 1 Ir"}, "along_the_path": {"before": {"eV_against_the_top_on_the_structures_mesh": -0.78, "parting_C5–H8_Å": 1.1, "bonded": "C to 1 Al and 1 Ir; C to 1 Ir"}, "top": {"eV_against_the_top_on_the_structures_mesh": 0.0, "parting_C5–H8_Å": 1.5, "bonded": "C to 1 Ir (×2); C to 1 Al and 1 Ir; H to 1 Ir"}, "after": {"eV_against_the_top_on_the_structures_mesh": -0.45, "parting_C5–H8_Å": 2.35, "bonded": "C to 1 Ir (×2); C to 1 Al and 1 Ir; H to 1 Al and 1 Ir"}}, "at_the_top": {"bonds_to_the_slab_Å": {"C1–Ir(s)": [2.04], "C4–Ir(s)": [2.07], "C4–Al(s)": [2.33], "C5–Ir(s)": [2.37], "H8–Ir(s)": [1.65]}, "own_bonds_Å": {"C1–H2": 1.1, "C1–N3": 1.31, "N3–C4": 1.33, "C4–C5": 1.51, "C5–H6": 1.1, "C5–H7": 1.1}, "bader_charge_e": -0.62, "bader_charges_e": {"C1": 0.33, "H2": 0.07, "N3": -1.28, "C4": 0.24, "C5": -0.08, "H6": 0.05, "H7": 0.05, "H8": 0.01}, "work_function_eV": {"clean": 5.22, "with_it": 4.62}, "d_band_centre_of_the_bonded_atoms_when_clean_eV": -1.69, "largest_move_of_a_slab_atom_Å": 0.28, "wavenumbers_cm-1": "801i 125 168 236 252 279 368 418 508 556 601 775 817 974 1080 1130 1179 1217 1404 1446 2005 2956 2982 3027", "structure_Å": "C1 0.00 0.00 1.68; H2 -0.74 -0.22 2.47; N3 1.24 -0.18 2.08; C4 2.40 -0.56 1.54; C5 3.62 0.12 2.11; H6 4.23 -0.60 2.67; H7 3.39 0.99 2.73; H8 4.93 0.54 1.50; Ir(s) -0.75 0.67 -0.09; Al(s) 1.79 0.81 -0.25; Ir(s) 2.74 -1.73 -0.13; Ir(s) 4.42 0.65 -0.06"}}, "run_times": ["a search for a fragment's poses with the learned potential PET-MAD (72 atoms): 335 s on 16 vCPUs (AMD EPYC).", "a search for a step's saddles with the learned potential PET-MAD (72 atoms): 325 s on 16 vCPUs (AMD EPYC).", "rev-vdW-DF2 search for a saddle and its ends in our DFT code, with the learned potential PET-MAD choosing the steps, 2 runs (72 atoms): 257 to 764 s each on 16 vCPUs (AMD EPYC, Intel Xeon).", "rev-vdW-DF2 relaxation of a slab in our DFT code (64 atoms): 18 s on 16 vCPUs (AMD EPYC).", "rev-vdW-DF2 single point on a slab in our DFT code, with a search for lower electronic states, 3 runs (64 to 72 atoms): 18 to 174 s each on 16 vCPUs (AMD EPYC).", "r²SCAN+rVV10 single point on a slab in our DFT code, with a search for lower electronic states, 2 runs (64 to 72 atoms): 67 to 107 s each on 16 vCPUs (AMD EPYC).", "optB88-vdW single point on a slab in our DFT code, with a search for lower electronic states, 2 runs (64 to 72 atoms): 24 to 38 s each on 16 vCPUs (AMD EPYC).", "RPBE single point on a slab in our DFT code, with a search for lower electronic states, 2 runs (64 to 72 atoms): 18 to 23 s each on 16 vCPUs (AMD EPYC).", "searches for saddles and their ends with a learned potential, and not DFT (72 atoms): 7 s on one shared H100.", "rev-vdW-DF2 force constants of an adsorbate by finite differences in our DFT code, 2 runs (72 atoms): 207 to 323 s each on 16 vCPUs (AMD EPYC, Intel Xeon)."]}